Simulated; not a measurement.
{"formula": "Zn3MnSe4", "space_group": "P-43m", "property": "band gap", "method": {"name": "HSE06, without phonons or spin–orbit coupling", "program": "dft", "known_error": "In our tests on eight chalcogenides of divalent manganese, HSE06 missed the measured gap by 0.3 eV on average, and was about 1 eV too narrow in the one oxide."}, "notes": ["Whether the gap is direct is judged in the zone of the magnetic cell, which is twice as large as the crystal's primitive cell and folds its bands.", "The remaining notes are on the crystal's structure and ground state.", "r²SCAN can choose the wrong magnetic order, or give one to a crystal that really has none."], "values": {"band_gap_eV": 2.41, "gap_type": "direct", "least_direct_gap_eV": 2.41}, "structure": {"cell": {"a": 5.719}, "sites": [["Zn", "3c", 0, 0.5, 0.5], ["Mn", "1a", 0, 0, 0], ["Se", "4e", 0.2545, 0.2545, 0.2545]], "relaxed_in": "r²SCAN", "starting_structure": "a calculated one, made by putting other elements into a structure from the Materials Project or the Crystallography Open Database and relaxing it with the learned potential PET-OMat"}, "ground_state": {"method": "r²SCAN", "program": "dft", "energy_above_hull_meV_per_atom": 13, "band_gap_eV": 1.76, "magnetic_order": "antiferromagnetic"}, "run_times": {"this_property": ["HSE06 single point with band energies (16 atoms, 36 k-points, bands at 2 k-points, spin-polarised): 55 s on 16 vCPUs (AMD EPYC)."]}}